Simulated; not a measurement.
{"material": "amorphous Si₀.₇Hf₀.₃O₂ on Si", "family": "amorphous insulators on silicon, germanium and other cubic channels", "design": {"channel": "Si", "host": "Si", "guest": "Hf", "share": 0.3, "nitrogen": 0}, "what": "one cell of amorphous Si₀.₇Hf₀.₃O₂", "formula": "Hf11O74Si26", "method": "Quenched from the melt with the learned potential PET-MAD, which also gave the vibrations, and relaxed with its cell in r²SCAN (our DFT code). The gap with vibrations is from one snapshot, so its difference from the gap at rest is noisy. A gap is at Γ. It passes over one filled level for every 20 anions, and up to as many empty ones that are spread over fewer than ten atoms. The optical permittivity is from r²SCAN in VASP.", "check_against_measurements": {"summary": "This method failed its check, against internal photoemission from one group on 12 channels and photoemission from seven groups on silicon. Between channels, a change in the insulator's conduction edge over the channel's valence edge was 0.68 eV off (root mean square), where 0.5 was allowed and predicting no change gives 0.70. A change of insulator was 0.69 eV off for electrons, against 0.64, and 0.87 for holes, against 0.92. Without silica, both were about twice as far off as predicting no change. Against internal photoemission, the conduction edges of insulators other than silica lay 0.5 eV too low on silicon, on average, and 0.5 eV too high on germanium. Barriers for holes were 0.7 eV too high on average, and Al₂O₃'s and HfO₂'s on silicon 0.9 to 2.3 eV too high. Nine of the alloy channels weren't compared, SiGe among them. The channel's gap, which the barrier for electrons subtracts, is unchecked, as are the density, the permittivity and the bonds.", "properties": {}}, "caveats": ["By our own rule, a cell is partly crystallised if its cations' strongest Bragg peak is over half a perfect crystal's. Glassy ones have 0.15 to 0.4 of it, and some lie between.", "The hybrid's gaps of these glasses can miss those of real films by about 2 eV either way. Silica's is 9.9 eV against a measured 8.9 (Afanas'ev and Stesmans, 2000)."], "quench_ps": 13.8, "partly_crystallised": false, "density_g_cm3": 3.711, "optical_permittivity_zz": 2.464, "gap_ev": {"r2scan": 5.159, "hse06": 6.268, "dielectric_dependent_pbe0": 8.341, "dielectric_dependent_pbe0_with_vibrations": 8.177}, "cations": {"Hf": {"anions_around": 5.091, "median_bond_angstrom": 2.006}, "Si": {"anions_around": 4.0, "median_bond_angstrom": 1.62}}, "largest_force_left_ev_angstrom": 0.044, "structure_from_learned_potential": {"lattice_angstrom": [[12.047, 0.0, 0.0], [0.0, 12.047, 0.0], [0.0, 0.0, 12.047]], "sites_fractional": [["Hf", 0.921, 0.1424, 0.1593], ["O", 0.9269, 0.0836, 0.7759], ["Si", 0.1526, 0.7306, 0.0699], ["O", 0.7505, 0.2793, 0.4295], ["O", 0.0088, 0.2748, 0.1883], ["Hf", 0.0968, 0.0158, 0.3619], ["Hf", 0.4993, 0.5721, 0.6804], ["O", 0.9454, 0.5081, 0.2045], ["O", 0.1285, 0.4768, 0.8476], ["O", 0.5803, 0.016, 0.1927], ["O", 0.6846, 0.2549, 0.8514], ["Si", 0.1945, 0.5119, 0.9578], ["Si", 0.4441, 0.4115, 0.9429], ["O", 0.7577, 0.7544, 0.634], ["O", 0.666, 0.5717, 0.7136], ["O", 0.9866, 0.9147, 0.6403], ["O", 0.3118, 0.2753, 0.5184], ["O", 0.4464, 0.6819, 0.78], ["O", 0.0177, 0.8809, 0.4171], ["Hf", 0.3131, 0.5242, 0.3316], ["O", 0.9286, 0.9489, 0.9485], ["O", 0.423, 0.4358, 0.6238], ["Hf", 0.3902, 0.9967, 0.2813], ["Si", 0.6988, 0.7434, 0.2901], ["O", 0.6338, 0.1594, 0.038], ["O", 0.1949, 0.5761, 0.6609], ["O", 0.4292, 0.2795, 0.9231], ["O", 0.9032, 0.1554, 0.9946], ["O", 0.4347, 0.6968, 0.0238], ["O", 0.6032, 0.6517, 0.318], ["Si", 0.7725, 0.6029, 0.9361], ["Si", 0.6492, 0.138, 0.9061], ["O", 0.7438, 0.0464, 0.8911], ["O", 0.681, 0.0354, 0.4291], ["O", 0.1436, 0.7731, 0.5676], ["Si", 0.7821, 0.6481, 0.7081], ["Si", 0.6376, 0.1388, 0.1691], ["O", 0.6477, 0.6454, 0.954], ["Si", 0.9593, 0.5056, 0.5739], ["O", 0.1415, 0.0075, 0.9886], ["O", 0.5043, 0.4288, 0.0633], ["O", 0.0417, 0.5874, 0.5059], ["Si", 0.8975, 0.0151, 0.6625], ["Hf", 0.8105, 0.1286, 0.4191], ["O", 0.1814, 0.1943, 0.3461], ["O", 0.8851, 0.4322, 0.4913], ["Hf", 0.1632, 0.3039, 0.2152], ["Si", 0.0337, 0.9425, 0.0311], ["Si", 0.8261, 0.5657, 0.1767], ["Si", 0.6867, 0.8645, 0.6731], ["O", 0.4955, 0.9214, 0.3877], ["Si", 0.3065, 0.2347, 0.3917], ["O", 0.5617, 0.8905, 0.0027], ["O", 0.725, 0.4752, 0.1875], ["Si", 0.6148, 0.9195, 0.445], ["Si", 0.3491, 0.3258, 0.6372], ["Si", 0.0731, 0.531, 0.1772], ["O", 0.374, 0.0461, 0.1228], ["Si", 0.074, 0.8876, 0.5408], ["O", 0.3943, 0.1424, 0.3597], ["O", 0.4884, 0.4819, 0.3398], ["O", 0.26, 0.7972, 0.1115], ["O", 0.5347, 0.1037, 0.8454], ["O", 0.1245, 0.4642, 0.0674], ["O", 0.9514, 0.1065, 0.3307], ["O", 0.006, 0.9979, 0.1528], ["O", 0.6693, 0.8128, 0.1785], ["O", 0.2373, 0.3596, 0.7042], ["O", 0.2284, 0.2413, 0.0857], ["O", 0.6766, 0.4835, 0.4456], ["O", 0.4536, 0.8395, 0.189], ["O", 0.1018, 0.6596, 0.1727], ["O", 0.8075, 0.6686, 0.2623], ["Si", 0.5704, 0.8915, 0.133], ["O", 0.8899, 0.0984, 0.5576], ["O", 0.3146, 0.3493, 0.3138], ["Si", 0.5739, 0.5641, 0.4153], ["O", 0.1488, 0.9994, 0.5176], ["O", 0.7756, 0.9634, 0.6807], ["O", 0.0563, 0.8113, 0.0332], ["O", 0.8761, 0.5746, 0.651], ["O", 0.8399, 0.6131, 0.0516], ["O", 0.7768, 0.4739, 0.8957], ["O", 0.7635, 0.1356, 0.2202], ["O", 0.4182, 0.2332, 0.7061], ["O", 0.2529, 0.6077, 0.4546], ["O", 0.5806, 0.2489, 0.2234], ["O", 0.8241, 0.6745, 0.8335], ["O", 0.5995, 0.8915, 0.5752], ["Hf", 0.5397, 0.7542, 0.9026], ["Si", 0.3786, 0.737, 0.1348], ["O", 0.2343, 0.9614, 0.295], ["O", 0.3538, 0.634, 0.2211], ["O", 0.5214, 0.4532, 0.836], ["O", 0.0352, 0.428, 0.6544], ["Si", 0.1499, 0.4603, 0.7163], ["O", 0.5157, 0.6183, 0.5207], ["Si", 0.757, 0.3895, 0.5035], ["Hf", 0.2698, 0.0996, 0.0164], ["Si", 0.159, 0.6418, 0.5467], ["Hf", 0.6816, 0.4009, 0.7885], ["O", 0.6243, 0.8352, 0.7855], ["O", 0.723, 0.3695, 0.6315], ["O", 0.3199, 0.1082, 0.8619], ["O", 0.7029, 0.8267, 0.3931], ["Hf", 0.5776, 0.409, 0.2048], ["O", 0.1545, 0.4735, 0.2704], ["O", 0.1886, 0.6449, 0.9724], ["Si", 0.877, 0.0631, 0.8995], ["Si", 0.4255, 0.1801, 0.8292], ["O", 0.3216, 0.4687, 0.9501]]}, "structure_after_r2scan": {"lattice_angstrom": [[12.107, -0.004, -0.067], [-0.004, 12.079, -0.064], [-0.067, -0.064, 11.867]], "sites_fractional": [["Hf", 0.922, 0.1456, 0.1633], ["O", 0.9314, 0.0793, 0.78], ["Si", 0.151, 0.7295, 0.0744], ["O", 0.7483, 0.2774, 0.4292], ["O", 0.0075, 0.2787, 0.1897], ["Hf", 0.0974, 0.0159, 0.3561], ["Hf", 0.5001, 0.5731, 0.6809], ["O", 0.9469, 0.5098, 0.2104], ["O", 0.1269, 0.4709, 0.8506], ["O", 0.5784, 0.0171, 0.1957], ["O", 0.686, 0.2577, 0.8555], ["Si", 0.194, 0.5097, 0.9611], ["Si", 0.4431, 0.4116, 0.9424], ["O", 0.7568, 0.752, 0.6323], ["O", 0.6665, 0.5719, 0.7149], ["O", 0.9884, 0.9139, 0.6368], ["O", 0.3076, 0.2836, 0.5092], ["O", 0.4464, 0.6834, 0.7796], ["O", 0.0193, 0.881, 0.4101], ["Hf", 0.3134, 0.5228, 0.3331], ["O", 0.925, 0.949, 0.9566], ["O", 0.4213, 0.4394, 0.6195], ["Hf", 0.3893, 0.997, 0.2806], ["Si", 0.6964, 0.7422, 0.2908], ["O", 0.6289, 0.1556, 0.037], ["O", 0.1896, 0.5784, 0.6662], ["O", 0.4268, 0.2804, 0.9183], ["O", 0.9024, 0.1563, 0.997], ["O", 0.4369, 0.6942, 0.026], ["O", 0.602, 0.6483, 0.3134], ["Si", 0.7741, 0.6052, 0.9388], ["Si", 0.6489, 0.1392, 0.9035], ["O", 0.7438, 0.0484, 0.8887], ["O", 0.6823, 0.0331, 0.4304], ["O", 0.1439, 0.7733, 0.5645], ["Si", 0.7824, 0.6471, 0.7079], ["Si", 0.6369, 0.1382, 0.1699], ["O", 0.6501, 0.6473, 0.9582], ["Si", 0.9589, 0.5058, 0.5717], ["O", 0.142, 0.999, 0.9805], ["O", 0.5055, 0.4275, 0.0644], ["O", 0.0411, 0.5869, 0.504], ["Si", 0.8999, 0.0123, 0.6637], ["Hf", 0.8094, 0.1279, 0.4205], ["O", 0.1838, 0.1941, 0.3354], ["O", 0.883, 0.4325, 0.4879], ["Hf", 0.1629, 0.3061, 0.2047], ["Si", 0.0355, 0.9422, 0.0337], ["Si", 0.8281, 0.5665, 0.1803], ["Si", 0.6894, 0.8622, 0.6757], ["O", 0.4934, 0.9245, 0.3914], ["Si", 0.3074, 0.237, 0.3819], ["O", 0.5575, 0.8927, 0.003], ["O", 0.7283, 0.4751, 0.1864], ["Si", 0.613, 0.9201, 0.4483], ["Si", 0.3475, 0.3297, 0.6316], ["Si", 0.0743, 0.5317, 0.1855], ["O", 0.3712, 0.0456, 0.1194], ["Si", 0.0754, 0.8877, 0.5364], ["O", 0.3965, 0.1445, 0.357], ["O", 0.4874, 0.4804, 0.3402], ["O", 0.2607, 0.7951, 0.1118], ["O", 0.5366, 0.1082, 0.8356], ["O", 0.1286, 0.462, 0.0749], ["O", 0.9511, 0.109, 0.3342], ["O", 0.0168, 0.0061, 0.1559], ["O", 0.6674, 0.8132, 0.1791], ["O", 0.2378, 0.3626, 0.7013], ["O", 0.219, 0.2353, 0.073], ["O", 0.6757, 0.4822, 0.4425], ["O", 0.4529, 0.8397, 0.1915], ["O", 0.1044, 0.6592, 0.1797], ["O", 0.8065, 0.6695, 0.2669], ["Si", 0.5682, 0.8921, 0.1353], ["O", 0.8876, 0.0984, 0.5613], ["O", 0.3173, 0.3483, 0.3003], ["Si", 0.5737, 0.564, 0.4142], ["O", 0.1485, 0.9998, 0.5151], ["O", 0.7806, 0.9583, 0.684], ["O", 0.0536, 0.811, 0.0429], ["O", 0.8771, 0.5747, 0.6509], ["O", 0.8441, 0.6156, 0.055], ["O", 0.7772, 0.4759, 0.8982], ["O", 0.7635, 0.1332, 0.2196], ["O", 0.4159, 0.235, 0.698], ["O", 0.2543, 0.6049, 0.4592], ["O", 0.5838, 0.2506, 0.2242], ["O", 0.8253, 0.6753, 0.8352], ["O", 0.5995, 0.8944, 0.5806], ["Hf", 0.5409, 0.7539, 0.9048], ["Si", 0.3787, 0.7355, 0.1366], ["O", 0.2359, 0.9596, 0.2944], ["O", 0.3524, 0.6341, 0.2242], ["O", 0.521, 0.4545, 0.8365], ["O", 0.0346, 0.4271, 0.6516], ["Si", 0.1482, 0.4599, 0.7167], ["O", 0.5193, 0.6215, 0.5208], ["Si", 0.7562, 0.3894, 0.5022], ["Hf", 0.2685, 0.0946, 0.0076], ["Si", 0.1578, 0.6413, 0.5479], ["Hf", 0.6812, 0.4021, 0.7908], ["O", 0.6301, 0.8315, 0.7899], ["O", 0.723, 0.3715, 0.6319], ["O", 0.3228, 0.1049, 0.8533], ["O", 0.697, 0.8239, 0.3972], ["Hf", 0.5816, 0.41, 0.2068], ["O", 0.1541, 0.4731, 0.2793], ["O", 0.1827, 0.6422, 0.9752], ["Si", 0.8763, 0.062, 0.9023], ["Si", 0.4251, 0.181, 0.822], ["O", 0.3215, 0.4695, 0.9532]]}, "run_times": ["r²SCAN and HSE06 on the channel's crystal in our DFT code (8 atoms): 26 s on 16 vCPUs (Intel Xeon).", "melt, quench and vibrations of the glass with PET-MAD, 6 runs (111 atoms): 2,100 to 2,562 s each on 4 vCPUs (AMD EPYC).", "r²SCAN relaxation of the glass in our DFT code, 6 runs (111 atoms): 136 to 384 s each on 16 vCPUs (AMD EPYC, Intel Xeon).", "levels of the glass in our DFT code, once with HSE06 and twice with dielectric-dependent PBE0, 6 runs (111 atoms): 381 to 595 s each on 16 vCPUs (AMD EPYC, Intel Xeon).", "melt and quench of the insulator on the channel with PET-MAD, 10 runs (224 atoms): 524 to 1,527 s each on 16 vCPUs (AMD EPYC, Intel Xeon).", "r²SCAN relaxation of the stack in our DFT code, 10 runs (224 atoms): 107 to 235 s each on 16 vCPUs (AMD EPYC, Intel Xeon)."]}